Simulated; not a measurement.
{"formula": "PdV2S4", "space_group": "P-1", "property": "orbital make-up of the electronic states", "method": {"name": "r²SCAN, with Löwdin's projections of the states", "program": "our DFT code", "known_error": "In our tests on 61 crystals, our DFT code and VASP agreed within 0.05 eV on a centre and 1 point on a share nine times in ten, but another choice of orbitals often changes a share by 10 to 60% of itself, and typically moves a centre by 0.1 eV, or by 0.3 for an early metal's d and 0.7 for a metal's p."}, "notes": ["Our DFT code projects the states on free atoms' orbitals, made orthogonal by Löwdin's method, and our own script averages over energy, so counts and shares are approximate.", "A shell's centre is the mean energy of the middle 80% of its filled states, over all its element's atoms, and its marks are the means around their 10% and 90% points. Its count includes its share of the bonds, so a formally empty shell has one too.", "Energies are from the valence-band top, and states are counted down to −12 eV, or −17 for V 3d and S 3p. A shell may have gaps between its marks, so its centre is a mean and needn't be a level. Weight in a distant band can pull a mark far out, and the centre too.", "The shares of the highest filled and the lowest empty state are means over any states that are degenerate with them. Those within 0.3 eV can differ, since a flatter band nearby can outweigh that state.", "The rest of the states lies in shells that aren't named, such as most elements' outer s, or in no orbital, as between the atoms. Most metals' empty p shells aren't projected on, so their neighbours' counts and shares take in part of that weight.", "The remaining notes are on the crystal's structure and ground state.", "r²SCAN can choose the wrong magnetic order, or give one to a crystal that really has none."], "caution": "The crystal's structure or ground state is in some doubt; see the notes after the results.", "values": {"filled_shells": {"Pd 4d": {"electrons_per_atom": 8.9, "centre_eV": -2.94, "lower_mark_eV": -5.4, "upper_mark_eV": -1.1}, "V 3d": {"electrons_per_atom": 3.7, "centre_eV": -2.15, "lower_mark_eV": -6.0, "upper_mark_eV": -0.3}, "S 3p": {"electrons_per_atom": 4.6, "centre_eV": -3.7, "lower_mark_eV": -5.8, "upper_mark_eV": -1.2}}, "shares_within_0.3_eV_of_the_valence_band_top_percent": {"V 3d": 61, "S 3p": 27, "Pd 4d": 9, "the rest": 3}, "shares_within_0.3_eV_of_the_conduction_band_bottom_percent": {"V 3d": 66, "S 3p": 20, "Pd 4d": 10, "the rest": 5}, "shares_of_the_highest_filled_state_percent": {"S 3p": 45, "Pd 4d": 28, "V 3d": 22, "the rest": 4}, "shares_of_the_lowest_empty_state_percent": {"V 3d": 45, "S 3p": 27, "Pd 4d": 21, "the rest": 7}}, "structure": {"cell": {"a": 3.484, "b": 5.991, "c": 6.563, "alpha": 63.57, "beta": 81.34, "gamma": 86.35}, "sites": [["Pd", "1a", 0, 0, 0], ["V", "2i", 0.2541, 0.2221, 0.4888], ["S", "2i", 0.1797, 0.7966, 0.7579], ["S", "2i", 0.3012, 0.6858, 0.2996]], "relaxed_in": "r²SCAN", "starting_structure": "a calculated one from the Alexandria database"}, "ground_state": {"method": "r²SCAN", "program": "our DFT code", "energy_above_hull_meV_per_atom": 56, "magnetic_order": "antiferromagnetic"}, "notes_on_the_results": {"notes": ["The remaining notes are on the crystal's structure and ground state.", "The crystal's relaxation began in space group C2/m with 7 atoms in the primitive cell, and didn't keep that symmetry.", "Against the structure on which the magnetic orders were first compared, the lowest one's relaxation strains the crystal by up to 9.3% and shifts atoms by up to 0.20 Å.", "Calculated moments can open a gap as narrow as this crystal's in one that is really a metal, as r²SCAN's do in TaSe₂, though a real gap may also be wider."]}, "run_times": {"this_property": ["Our DFT code, r²SCAN single point with density of states (14 atoms, 150 k-points, 990-point k-mesh for the density of states, spin-polarised): 70 s on 16 vCPUs (AMD EPYC)."]}}